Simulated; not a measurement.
{"material": "P6₃/mmc Ti₂GaC(0001) on C2/c Pd₅B₂(100)", "family": "joints between two conductors", "design": {"substrate": "Pd5B2", "film": "Ti2GaC", "fit": 1}, "method": "One abrupt interface between two stoichiometric slabs in vacuum, at 0 K, with the film strained to the substrate. Indices are on the axes of each space group's standard setting. Each crystal was relaxed beforehand in r²SCAN+rVV10 in VASP. The learned potential PET-MAD ranked its faces and endings, and with D3 chose the arrangement, and but for magnetic metals and some other magnets set the film's thinning and inner displacements and each slab's far face, which DFT holds as they are. r²SCAN+rVV10 in our DFT code (PAW, 480 eV, dipole correction) relaxed up to 6 Å on each side of the interface, and the same atoms of each slab alone, for up to three pairs of endings. The values are those of the pair with the highest work of separation less the cost of its two cuts, which is the potential's less what the bare slabs gain in DFT.", "check_against_measurements": {"summary": "The works were compared with published values for 30 pairs. The 6 pairs of solid elements, whose values rest on estimated surface energies, were 0.27 J/m² off (root mean square), but the 24 of a metal on a carbide, nitride or boride, mostly measured as liquid drops and then raised by 28% (the median by which the solid metals' calculated surface energies exceed their liquids' measured surface tensions), were 1.3 J/m² too high on average, and their differences hardly beat predicting none (1.15 against 1.26 J/m²). The work functions of 41 faces, nearly all of elements, were 0.31 eV off, and 0.11 eV too low on average. Works between other compounds, and the distance, are unchecked. About a fifth of the library was added after this comparison: most of its magnets, ordered alloys and semimetals, every crystal of over 24 atoms, and those with Pr, Nd or a noble gas.", "properties": {"work of separation": {"bar": "missed, with an error in a change of 1.18 J/m², against a bar of 0.45 and 1.44 for predicting no change", "least_change_taken_as_resolved": "1.45 J/m²"}, "contact potential": {"bar": "missed, with an error in a change of 0.41 eV, against a bar of 0.30 and 0.82 for predicting no change", "least_change_taken_as_resolved": "0.45 eV"}}}, "warnings": ["Nothing tests how far the two crystals would react in time, or whether this interface could be grown. Other faces, endings or oxygen contents can give very different values."], "caution": "Some of these results are doubtful; see the notes after them.", "substrate": {"formula": "Pd5B2", "space_group": "C2/c", "lattice_lengths_A": [12.818, 4.963, 5.477], "face": "(100)", "cells_in_the_ending": 1, "outer_planes_before_relaxing": "Pd₂, Pd₂B₂ at 1.3 Å, Pd₂ at 2.7 Å", "on_the_relaxed_bare_face": "each element's outermost atom lies at a depth of 0.0 Å for Pd and 1.5 Å for B", "bare_work_function_eV": 4.91}, "film": {"formula": "Ti2GaC", "space_group": "P6_3/mmc", "lattice_lengths_A": [3.064, 3.064, 13.316], "face": "(0001)", "cells_in_the_ending": 1, "outer_planes_before_relaxing": "Ti, C at 1.1 Å, Ti at 2.3 Å", "on_the_relaxed_bare_face": "each element's outermost atom lies at a depth of 0.0 Å for Ti, 1.1 Å for C and 4.5 Å for Ga", "note": "The lattice lengths are the unstrained crystal's, and the bare levels the strained film's.", "bare_work_function_eV": 4.83}, "fit": "10 cells of Ti₂GaC(0001) on 3 of Pd₅B₂(100), with [1-100] along [001], in 81.5 Å² and 164 atoms; the film is strained by +3.2% and −2.8% in the plane and +0.1% along its normal", "values": {"work_of_separation_J_per_m2": 4.47, "shortest_distance_across_A": 2.5, "contact_potential_eV": -0.08}, "standard_errors": {"work_of_separation_J_per_m2": 0.02, "contact_potential_eV": 0.03, "shortest_distance_across_A": 0.07}, "definitions": {"work_of_separation_J_per_m2": "The energy to part the interface into two relaxed slabs, with the film still strained.", "shortest_distance_across_A": "The shortest distance between an atom of the substrate and one of the film.", "contact_potential_eV": "The film's work function less the substrate's, on the bare faces that join.", "standard_errors": "Rough allowances for tied endings, a field in a slab, charge in r²SCAN's bands or a semimetal's gap on the k-mesh. They aren't statistical, and leave out the method's own error."}, "search": ["the learned potential PET-MAD, with D3's dispersion, relaxed 96 placings of 6 pairs of endings, and has a work of separation of 4.82 J/m² for this one", "Pd₅B₂ ends, before relaxing and in one cell of its face, in Pd₂, Pd₂B₂ at 1.3 Å, Pd₂ at 2.7 Å", "Ti₂GaC ends, before relaxing and in one cell of its face, in Ti, C at 1.1 Å, Ti at 2.3 Å"], "other_endings": ["in the same DFT with Pd₅B₂ ending in Pd₂B₂, Pd₂ at 1.5 Å, Pd₂ at 2.4 Å, which ranks 0.04 J/m² behind: contact potential −0.03 eV and work of separation 4.43 J/m², with a bare work function of 4.86 eV for Pd₅B₂ and Ti–B nearest across (its joined cell's furthest atom, of B, moved 0.56 Å)", "in the same DFT with Pd₅B₂ ending in Pd₂, Pd₂B₂ at 1.4 Å, Pd₂ at 2.7 Å, which ranks 0.10 J/m² behind: contact potential −0.05 eV and work of separation 4.42 J/m², with a bare work function of 4.87 eV for Pd₅B₂ and Ti–Pd nearest across (its joined cell's furthest atom, of Pd, moved 1.03 Å; less sure, for a slab that may have changed form)", "another pair of endings ties with the first, in this ranking or in the potential's alone, so its values could have come first"], "bonding": "shortest distance across 2.50 Å (Ti–Pd, the film's atom first); contacts within 1.17 times their covalent radii and 0.7 Å of both atoms' shortest: Ti–Pd 31.9 per nm² at 2.50–3.23 Å", "structure": {"cell_A": [[0.0, 5.477, 0.0], [-14.888, 0.0, 0.0], [0.0, 0.0, 38.4]], "symbols": "Pd Pd B B Pd Pd Pd Pd B B Pd Pd Pd Pd Pd Pd B B Pd Pd Pd Pd B B Pd Pd Pd Pd Pd Pd B B Pd Pd Pd Pd B B Pd Pd Pd Pd Pd Pd B B Pd Pd Pd Pd B B Pd Pd Pd Pd Pd Pd B B Pd Pd Pd Pd B B Pd Pd Pd Pd Pd Pd B B Pd Pd Pd Pd B B Pd Pd Pd Pd Ga Ti C Ti Ga Ti C Ti Ga Ti C Ti Ga Ti C Ti Ga Ti C Ti Ga Ti C Ti Ga Ti C Ti Ga Ti C Ti Ga Ti C Ti Ga Ti C Ti Ga Ti C Ti Ga Ti C Ti Ga Ti C Ti Ga Ti C Ti Ga Ti C Ti Ga Ti C Ti Ga Ti C Ti Ga Ti C Ti Ga Ti C Ti Ga Ti C Ti", "substrate_atoms": 84, "positions_from_the_learned_potential_A": [[-6.9, 1.75, 7.07], [-7.99, 4.48, 7.07], [-6.17, 3.63, 7.53], [-8.72, 0.89, 7.53], [-5.38, 5.33, 8.36], [-9.51, 2.59, 8.36], [-7.04, 3.37, 9.52], [-7.85, 0.63, 9.52], [-6.44, 4.94, 10.8], [-8.45, 2.2, 10.8], [-5.43, 1.37, 10.91], [-9.46, 4.11, 10.91], [-7.79, 0.57, 12.18], [-7.1, 3.31, 12.18], [-9.52, 2.55, 13.25], [-5.37, 5.3, 13.24], [-8.46, 4.37, 13.6], [-6.41, 1.63, 13.62], [-7.55, 0.22, 14.94], [-7.34, 2.97, 14.93], [-9.79, 4.17, 15.69], [-5.06, 1.51, 15.71], [-8.68, 0.19, 16.71], [-6.23, 3.03, 16.68], [-7.4, 1.56, 17.59], [-7.48, 4.3, 17.84], [-5.08, 0.17, 18.22], [-9.77, 2.69, 18.22], [-1.94, 1.75, 7.07], [-3.03, 4.48, 7.07], [-1.21, 3.63, 7.53], [-3.76, 0.89, 7.53], [-0.42, 5.33, 8.36], [-4.55, 2.59, 8.36], [-2.08, 3.37, 9.52], [-2.89, 0.63, 9.52], [-1.48, 4.94, 10.8], [-3.49, 2.2, 10.8], [-0.47, 1.37, 10.91], [-4.5, 4.11, 10.91], [-2.83, 0.57, 12.18], [-2.13, 3.31, 12.18], [-4.56, 2.56, 13.24], [-0.41, 5.29, 13.24], [-3.5, 4.38, 13.61], [-1.46, 1.64, 13.61], [-2.57, 0.23, 14.94], [-2.39, 2.97, 14.94], [-4.84, 4.25, 15.68], [-0.13, 1.5, 15.68], [-3.69, 0.24, 16.7], [-1.28, 2.97, 16.7], [-2.54, 1.67, 17.76], [-2.42, 4.4, 17.73], [-0.08, 0.2, 18.24], [-4.89, 2.96, 18.24], [-11.86, 1.75, 7.07], [-12.95, 4.48, 7.07], [-11.13, 3.63, 7.53], [-13.69, 0.89, 7.53], [-10.34, 5.33, 8.36], [-14.48, 2.59, 8.36], [-12.0, 3.37, 9.52], [-12.82, 0.63, 9.52], [-11.4, 4.94, 10.8], [-13.42, 2.2, 10.8], [-10.4, 1.37, 10.91], [-14.42, 4.11, 10.91], [-12.75, 0.57, 12.18], [-12.06, 3.31, 12.18], [-14.48, 2.56, 13.24], [-10.33, 5.28, 13.25], [-13.43, 4.37, 13.62], [-11.39, 1.63, 13.6], [-12.51, 0.23, 14.93], [-12.3, 2.96, 14.94], [-14.79, 4.24, 15.71], [-10.06, 1.43, 15.69], [-13.62, 0.28, 16.68], [-11.17, 2.93, 16.71], [-12.36, 1.55, 17.84], [-12.46, 4.28, 17.61], [-10.08, 5.42, 18.22], [-14.77, 2.88, 18.22], [-6.15, 2.36, 31.33], [-7.64, 1.42, 29.2], [-6.15, 0.5, 28.05], [-6.15, 2.32, 26.91], [-7.64, 1.38, 24.75], [-6.16, 2.32, 22.59], [-6.16, 0.51, 21.44], [-7.65, 1.41, 20.27], [-9.12, 2.36, 31.33], [-10.62, 1.42, 29.2], [-9.13, 0.5, 28.05], [-9.13, 2.32, 26.91], [-10.61, 1.38, 24.75], [-9.13, 2.32, 22.59], [-9.13, 0.51, 21.44], [-10.63, 1.42, 20.32], [-7.64, 5.09, 31.33], [-9.13, 4.15, 29.2], [-7.64, 3.24, 28.05], [-7.64, 5.06, 26.91], [-9.12, 4.12, 24.75], [-7.64, 5.06, 22.58], [-7.63, 3.22, 21.42], [-9.12, 4.16, 20.32], [-12.1, 2.36, 31.33], [-13.59, 1.42, 29.2], [-12.11, 0.5, 28.05], [-12.11, 2.32, 26.91], [-13.59, 1.38, 24.75], [-12.11, 2.32, 22.58], [-12.11, 0.48, 21.42], [-13.61, 1.42, 20.31], [-10.61, 5.09, 31.33], [-12.1, 4.15, 29.2], [-10.62, 3.24, 28.05], [-10.62, 5.06, 26.91], [-12.1, 4.12, 24.75], [-10.62, 5.06, 22.59], [-10.61, 3.25, 21.45], [-12.09, 4.14, 20.27], [-0.19, 2.36, 31.33], [-1.68, 1.42, 29.2], [-0.19, 0.5, 28.05], [-0.19, 2.32, 26.91], [-1.68, 1.38, 24.75], [-0.19, 2.33, 22.6], [-0.2, 0.52, 21.48], [-1.65, 1.43, 20.3], [-13.59, 5.09, 31.33], [-0.19, 4.15, 29.2], [-13.59, 3.24, 28.05], [-13.59, 5.06, 26.91], [-0.19, 4.12, 24.75], [-13.59, 5.06, 22.59], [-13.58, 3.24, 21.44], [-0.21, 4.16, 20.35], [-3.17, 2.36, 31.33], [-4.66, 1.42, 29.2], [-3.17, 0.5, 28.05], [-3.17, 2.32, 26.91], [-4.66, 1.38, 24.75], [-3.17, 2.32, 22.59], [-3.16, 0.5, 21.43], [-4.64, 1.43, 20.35], [-1.68, 5.09, 31.33], [-3.17, 4.15, 29.2], [-1.68, 3.24, 28.05], [-1.68, 5.06, 26.91], [-3.17, 4.12, 24.75], [-1.69, 5.06, 22.59], [-1.7, 3.24, 21.43], [-3.2, 4.16, 20.29], [-4.66, 5.09, 31.33], [-6.15, 4.15, 29.2], [-4.66, 3.24, 28.05], [-4.66, 5.06, 26.91], [-6.15, 4.12, 24.75], [-4.66, 5.07, 22.6], [-4.66, 3.26, 21.48], [-6.14, 4.16, 20.32]], "relaxed_positions_A": [[-6.9, 1.75, 7.07], [-7.99, 4.48, 7.07], [-6.17, 3.63, 7.53], [-8.72, 0.89, 7.53], [-5.38, 5.33, 8.36], [-9.51, 2.59, 8.36], [-7.04, 3.37, 9.52], [-7.85, 0.63, 9.52], [-6.44, 4.94, 10.8], [-8.45, 2.2, 10.8], [-5.43, 1.37, 10.91], [-9.46, 4.11, 10.91], [-7.79, 0.57, 12.18], [-7.1, 3.31, 12.18], [-9.53, 2.55, 13.24], [-5.35, 5.3, 13.23], [-8.46, 4.37, 13.61], [-6.42, 1.63, 13.63], [-7.54, 0.23, 14.95], [-7.34, 2.98, 14.94], [-9.79, 4.18, 15.7], [-5.07, 1.51, 15.73], [-8.67, 0.19, 16.72], [-6.24, 3.01, 16.7], [-7.4, 1.55, 17.66], [-7.47, 4.29, 17.87], [-5.08, 0.17, 18.23], [-9.77, 2.69, 18.23], [-1.94, 1.75, 7.07], [-3.03, 4.48, 7.07], [-1.21, 3.63, 7.53], [-3.76, 0.89, 7.53], [-0.42, 5.33, 8.36], [-4.55, 2.59, 8.36], [-2.08, 3.37, 9.52], [-2.89, 0.63, 9.52], [-1.48, 4.94, 10.8], [-3.49, 2.2, 10.8], [-0.47, 1.37, 10.91], [-4.5, 4.11, 10.91], [-2.83, 0.57, 12.18], [-2.13, 3.31, 12.18], [-4.57, 2.56, 13.24], [-0.39, 5.3, 13.24], [-3.5, 4.38, 13.62], [-1.46, 1.64, 13.62], [-2.58, 0.25, 14.95], [-2.39, 2.98, 14.95], [-4.84, 4.25, 15.7], [-0.13, 1.5, 15.7], [-3.68, 0.23, 16.72], [-1.28, 2.96, 16.72], [-2.53, 1.64, 17.8], [-2.44, 4.38, 17.78], [-0.08, 0.19, 18.25], [-4.88, 2.95, 18.26], [-11.86, 1.75, 7.07], [-12.95, 4.48, 7.07], [-11.13, 3.63, 7.53], [-13.69, 0.89, 7.53], [-10.34, 5.33, 8.36], [-14.48, 2.59, 8.36], [-12.0, 3.37, 9.52], [-12.82, 0.63, 9.52], [-11.4, 4.94, 10.8], [-13.42, 2.2, 10.8], [-10.4, 1.37, 10.91], [-14.42, 4.11, 10.91], [-12.75, 0.57, 12.18], [-12.06, 3.31, 12.18], [-14.5, 2.56, 13.23], [-10.32, 5.29, 13.24], [-13.43, 4.37, 13.63], [-11.39, 1.63, 13.61], [-12.51, 0.24, 14.94], [-12.31, 2.97, 14.95], [-14.77, 4.24, 15.73], [-10.06, 1.44, 15.7], [-13.61, 0.27, 16.7], [-11.18, 2.94, 16.72], [-12.37, 1.54, 17.86], [-12.46, 4.28, 17.68], [-10.07, 5.42, 18.23], [-14.77, 2.88, 18.23], [-6.15, 2.33, 31.37], [-7.64, 1.39, 29.24], [-6.15, 0.47, 28.09], [-6.15, 2.29, 26.95], [-7.64, 1.35, 24.79], [-6.16, 2.3, 22.61], [-6.16, 0.49, 21.47], [-7.65, 1.39, 20.29], [-9.13, 2.33, 31.37], [-10.62, 1.39, 29.24], [-9.13, 0.47, 28.09], [-9.13, 2.29, 26.95], [-10.62, 1.35, 24.79], [-9.13, 2.31, 22.62], [-9.13, 0.49, 21.47], [-10.62, 1.39, 20.33], [-7.64, 5.06, 31.37], [-9.13, 4.12, 29.24], [-7.64, 3.21, 28.09], [-7.64, 5.03, 26.95], [-9.13, 4.09, 24.79], [-7.64, 5.04, 22.61], [-7.64, 3.21, 21.45], [-9.13, 4.13, 20.33], [-12.1, 2.33, 31.37], [-13.6, 1.39, 29.24], [-12.11, 0.47, 28.09], [-12.11, 2.29, 26.95], [-13.59, 1.35, 24.79], [-12.11, 2.3, 22.61], [-12.11, 0.47, 21.45], [-13.61, 1.39, 20.32], [-10.62, 5.06, 31.37], [-12.11, 4.12, 29.24], [-10.62, 3.21, 28.09], [-10.62, 5.03, 26.95], [-12.11, 4.09, 24.79], [-10.62, 5.04, 22.62], [-10.62, 3.23, 21.48], [-12.09, 4.13, 20.3], [-0.19, 2.33, 31.37], [-1.69, 1.39, 29.24], [-0.2, 0.47, 28.09], [-0.2, 2.29, 26.95], [-1.68, 1.35, 24.79], [-0.2, 2.31, 22.62], [-0.19, 0.49, 21.5], [-1.66, 1.41, 20.31], [-13.59, 5.06, 31.37], [-0.2, 4.12, 29.24], [-13.6, 3.21, 28.09], [-13.6, 5.03, 26.95], [-0.19, 4.09, 24.79], [-13.59, 5.04, 22.61], [-13.59, 3.22, 21.46], [-0.2, 4.14, 20.37], [-3.17, 2.33, 31.37], [-4.66, 1.39, 29.24], [-3.18, 0.47, 28.09], [-3.17, 2.29, 26.95], [-4.66, 1.35, 24.79], [-3.17, 2.31, 22.61], [-3.16, 0.48, 21.45], [-4.65, 1.4, 20.36], [-1.68, 5.06, 31.37], [-3.17, 4.12, 29.24], [-1.69, 3.21, 28.09], [-1.69, 5.03, 26.95], [-3.17, 4.09, 24.79], [-1.69, 5.05, 22.61], [-1.7, 3.22, 21.46], [-3.2, 4.14, 20.31], [-4.66, 5.06, 31.37], [-6.15, 4.12, 29.24], [-4.66, 3.21, 28.09], [-4.66, 5.03, 26.95], [-6.15, 4.09, 24.79], [-4.66, 5.05, 22.62], [-4.66, 3.23, 21.5], [-6.14, 4.14, 20.33]], "largest_force_eV_per_A": 0.014}, "notes_on_the_results": {"warnings": ["The joined cell has rearranged, moving an atom of Pd in Pd₅B₂ by 1.5 Å, and another search could end elsewhere.", "Alone, the slab of Pd₅B₂ has rearranged, moving an atom of Pd by 1.2 Å, much as in the joined cell. Its bare levels are that slab's, and the work is measured against it."]}, "run_times": ["structure search with the learned potential PET-MAD and D3 (164 atoms): 567 s on 16 vCPUs (AMD EPYC).", "r²SCAN+rVV10 relaxation of a slab in our DFT code, 7 runs (80 to 164 atoms): 90 to 801 s each on 16 vCPUs (AMD EPYC).", "r²SCAN+rVV10 single point of a slab in our DFT code, 7 runs (80 to 164 atoms): 77 to 395 s each on 16 vCPUs (AMD EPYC, Intel Xeon)."]}